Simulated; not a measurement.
{"formula": "Mg3ZnS4", "space_group": "P-43m", "property": "point defect", "of": {"defect": "Al on Mg's site"}, "method": {"name": "DD-RSH-CAM supercell at one k-point, with the atoms held where r²SCAN left them after a search in PBEsol, and corrected for its size", "program": "VASP 6.6.1, with our DFT code for the band gap and the permittivities, and pydefect 0.10.1 for the correction", "known_error": "Seventeen donors' levels were 0.19 eV from measured ones on average, but the six deeper than 0.1 eV were 0.4 off and the worst 1.7."}, "notes": ["Only the nearest neighbours are listed, so longer bonds may be left out.", "The remaining notes are on the crystal's structure and ground state.", "The gap in r²SCAN is typically 20 to 30% too narrow, by our tests."], "caution": "Some of these results are doubtful; see the notes after them.", "structure": {"cell": {"a": 5.594}, "sites": [["Mg", "3c", 0, 0.5, 0.5], ["Zn", "1a", 0, 0, 0], ["S", "4e", 0.2437, 0.2437, 0.2437]], "relaxed_in": "r²SCAN", "starting_structure": "a calculated one from the Alexandria database"}, "values": {"host_band_gap_eV": 5.1, "stable_charges": [1, -1], "further_charges_may_be_stable": true, "transition_levels": [{"charges": "+1/-1", "above_valence_band_eV": 4.83, "below_conduction_band_eV": 0.28}]}, "ground_state": {"method": "r²SCAN", "program": "our DFT code", "energy_above_hull_meV_per_atom": 35, "magnetic_order": "none"}, "notes_on_the_results": {"notes": ["Charges from +1 to −3 were calculated, in a supercell of 48 atoms whose images lie 9.7 Å apart. There, at one mean-value k-point, away from Γ, VASP relaxed 18 defect structures with PBEsol, and then, with r²SCAN, the best at each charge that the defect held. A relaxation stops, often at its first step in the second functional, once it is predicted to gain under 4 meV more in the first or 8 meV in the second, and that gain is counted. One that runs out of steps may have up to 50 meV left. The size correction (after Kumagai and Oba) uses a static permittivity of 6.8.", "VASP then ran DD-RSH-CAM on five of the defect's structures and on the perfect cell, with the atoms held. Those are the states that were stable in r²SCAN or might become so, and the hybrid hasn't tested any other charge. The valence-band top is the perfect cell's highest level, moved by r²SCAN's step from its k-point to the true top, and the gap of 5.1 eV is DD-RSH-CAM's by our DFT code. DD-RSH-CAM's share of exact exchange falls from 100% at short range to 24% at long range, which is the inverse of the crystal's electronic permittivity, and is half way between at 0.4 Å.", "As the Fermi level rises through the gap, the defect's charge goes from +1 to −1. (+1/−1) lies 4.83 eV above the valence-band top and 0.28 eV below the conduction-band bottom. It takes more than one electron at once (negative U), and there the charge 0 lies 0.20 eV higher by a hydrogen-like estimate.", "Counting from the valence-band top, the study from r²SCAN's energies, in HSE06's gap of 4.1 eV, has (+1/0) shallow, about 0.078 eV from the conduction-band bottom by a hydrogen-like model.", "At a charge of +1, it has 4 S at 2.29 Å, where Mg had 4 S at 2.44 Å. At a charge of −1, it has 3 S at 2.36 to 2.40 Å and 2 Mg at 2.81 Å, where Mg had 4 S at 2.44 Å (of which 1 S is now 3.42 Å away), and lies 1.1 Å off the site.", "At a charge of −3 at least one starting structure didn't settle, or rearranged the whole cell, and is left out.", "A charge of 0 came out stable in r²SCAN, and here its energy is only an estimate, so the level that skips it may be false."]}, "run_times": {"this_property": ["Our DFT code, r²SCAN DFPT permittivity and Born charges with their ground state (8 atoms, 54 k-points, further k-points of its own for the field's response): 15 s on 4 vCPUs (AMD EPYC).", "Our DFT code, RPA@r²SCAN dielectric matrix at one q-point with its ground state (8 atoms, 4 k-points, 730 empty bands, 150 eV screening cutoff): 6 s on 16 vCPUs (AMD EPYC).", "Our DFT code, DD-RSH-CAM single point (8 atoms, 32 k-points): 12 s on 16 vCPUs (AMD EPYC).", "Our DFT code, r²SCAN single point (8 atoms, 54 k-points): 2 s on 4 vCPUs (AMD EPYC 9R45).", "Our DFT code, HSE06 single point (8 atoms, 32 k-points): 11 s on 16 vCPUs (AMD EPYC).", "Our DFT code, r²SCAN single point with band energies (8 atoms, 108 k-points, bands at 4 k-points): 6 s on 4 vCPUs (AMD EPYC).", "Our DFT code, r²SCAN DFPT Γ-point phonons, permittivity and Born charges with their ground state (8 atoms, 54 k-points, further k-points of its own for the field's response): 38 s on 4 vCPUs (AMD EPYC).", "pydefect, finite-size charge corrections, 29 runs: 2 to 3 s each on 4 vCPUs (AMD EPYC), summing to 67 s.", "Its runs, timed or not, include those on the perfect crystal, and the semilocal search for the defect's structures."]}}